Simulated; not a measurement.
{"material": "AuSn on Si(111)", "family": "metallic compounds on silicon and germanium", "design": {"semiconductor": "Si", "face": "(111)", "contact": "AuSn"}, "name": "AuSn on Si(111)", "semiconductor": "Si", "semiconductor_face": "(111)", "contact": "AuSn", "contact_structure": "relaxed from COD 1510301", "contact_space_group": "P6_3/mmc", "spin": "none, so any magnetic order is left out", "terminating_element": null, "segregated_element": null, "method": "Periodic cells of alternating semiconductor and contact, each with two interfaces and its own orientation of the contact, which takes the strain. The learned potential PET-MAD chose each cell's endings and arrangement. Our DFT code then relaxed all but the semiconductor's middle in r²SCAN (PAW, 480 eV). A barrier joins r²SCAN's Fermi level to the bulk's HSE06 band edges through the electrostatic potential in that middle, with spin–orbit coupling in the valence edge. It and the interface energy are means of the cell's two interfaces. The interface energy is against the bulk semiconductor and the strained contact, whose strain energy is the learned potential's, at the chemical potentials given, which are in the middle of any range that is left free, and against the pure element for any added atoms. That with no reservoir has each cell at the potentials that favour it least, of those that the two crystals allow. A relaxation has settled once its forces are under 0.12 eV/Å and the next step promises under 0.03 eV, or once they are under 0.35 eV/Å and two steps have gained under 0.03 eV.", "check_against_measurements": {"summary": "This method failed its comparison with measurements on such contacts. Against published barriers of 12 compound contacts on Si and Ge, half of them sputtered nitrides and most with one reading, it was 0.30 eV off (root mean square). The difference between two contacts was 0.36 eV off, which is worse than the 0.26 eV of predicting none, and had the right sign in only 7 of 18 pairs that differ by 0.2 eV or more. Three of the nitrides, including the worst miss, had an amorphous layer at the interface, which the calculation lacks, but it fails without them too. SiGe and interface energies are unchecked. So these values are this method's, and aren't known to be a real contact's.", "properties": {}}, "notes": ["with one cell, the barrier is that of the arrangement found, and another search could give a different one", "every interface is clean and at 0 K; the search lets the outer 3 to 4 Å of each crystal mix, which for a reactive metal can take up most or all of the contact, as that may be only 11 Å thick", "the search is short and can miss the lowest arrangement, and the barriers have no image lowering or band bending", "the k-mesh is shifted to leave out the zone's centre, so states at a band's very edge aren't sampled; a negative barrier means that the Fermi level lies in the band, and its size is rough", "VASP supplied the band edges' small steps from the k-mesh to the true extrema, and the spin–orbit shift"], "caution": "Some of these results are doubtful; see the notes after them.", "electron_barrier_eV": 0.82, "hole_barrier_eV": 0.3, "hse06_band_gap_eV": 1.12, "interface_energy_J_per_m2": 0.63, "interface_energy_with_no_reservoir_J_per_m2": 0.69, "values_are": "means over the cells", "cells_without_a_result": 0, "barrier_standard_error_eV": 0.14, "barrier_standard_error_is": "from the 0.14 eV by which such a contact's cells usually scatter", "chemical_potentials_against_the_elements_eV": {"Si": 0.0, "Au": -0.19, "Sn": -0.19}, "cells": [{"contact_face": "(0001)", "contact_strains_percent": [2.0, 2.0], "area_angstrom2": 51.3, "formula": "Au15Si65Sn17", "electron_barrier_eV": 0.82, "hole_barrier_eV": 0.3, "interface_energy_J_per_m2": 0.63, "rough_electron_barriers_at_the_semiconductors_upper_and_lower_faces_from_the_field_in_its_middle_eV": [0.75, 0.89], "k_mesh": [4, 4, 1], "largest_force_eV_per_angstrom": 0.082, "relaxation_settled": true, "thickest_mixed_layer_angstrom": 0.0, "contact_atoms": 32, "contact_atoms_over_3.6_angstrom_from_the_semiconductors": 21, "structure_from_the_learned_potential": {"lattice_angstrom": [[7.693, 0.0, 0.0], [-3.846, 6.662, 0.0], [-2.316, -1.636, 40.975]], "species": ["Sn", "Sn", "Sn", "Sn", "Au", "Au", "Au", "Sn", "Si", "Si", "Si", "Si", "Si", "Si", "Si", "Si", "Si", "Si", "Si", "Si", "Si", "Si", "Si", "Si", "Si", "Si", "Si", "Si", "Si", "Si", "Si", "Si", "Si", "Si", "Si", "Si", "Si", "Si", "Si", "Si", "Si", "Si", "Si", "Si", "Si", "Si", "Si", "Si", "Si", "Si", "Si", "Si", "Si", "Si", "Si", "Si", "Si", "Si", "Si", "Si", "Si", "Si", "Si", "Si", "Si", "Si", "Si", "Si", "Si", "Si", "Si", "Si", "Si", "Sn", "Au", "Sn", "Au", "Au", "Sn", "Sn", "Sn", "Sn", "Au", "Au", "Au", "Sn", "Sn", "Sn", "Au", "Au", "Au", "Sn", "Sn", "Sn", "Au", "Au", "Au"], "cartesian_positions_angstrom": [[0.426, 3.261, -16.332], [4.466, 1.242, -16.241], [4.344, 5.367, -16.189], [1.889, 0.835, -14.423], [1.938, 5.499, -14.077], [4.128, 2.204, -13.732], [0.092, 2.711, -13.747], [-1.976, 4.433, -13.692], [1.929, 5.551, -11.671], [0.003, 2.268, -11.385], [3.886, 2.256, -11.354], [-1.945, 5.517, -11.298], [3.792, 6.67, -10.691], [0.045, 6.646, -10.693], [1.94, 3.389, -10.647], [5.79, 3.318, -10.46], [3.838, 6.664, -8.3], [0.011, 6.654, -8.301], [1.937, 3.35, -8.274], [5.78, 3.326, -8.149], [1.928, 1.111, -7.496], [5.77, 1.088, -7.454], [3.845, 4.458, -7.453], [0.022, 4.452, -7.453], [1.923, 1.11, -5.104], [0.0, 4.442, -5.104], [5.77, 1.11, -5.104], [3.846, 4.442, -5.104], [3.846, 2.221, -4.318], [1.923, 5.552, -4.318], [0.0, 2.221, -4.318], [-1.923, 5.552, -4.318], [3.846, 2.221, -1.963], [1.923, 5.552, -1.963], [0.0, 2.221, -1.963], [-1.923, 5.552, -1.963], [-1.923, 3.331, -1.178], [-3.846, 6.662, -1.178], [1.923, 3.331, -1.178], [0.0, 6.662, -1.178], [-1.923, 3.331, 1.178], [-3.846, 6.662, 1.178], [1.923, 3.331, 1.178], [0.0, 6.662, 1.178], [0.0, 4.442, 1.963], [1.923, 1.11, 1.963], [3.846, 4.442, 1.963], [5.77, 1.11, 1.963], [0.0, 4.442, 4.318], [1.923, 1.11, 4.318], [3.846, 4.442, 4.318], [5.77, 1.11, 4.318], [1.923, 5.552, 5.104], [3.846, 2.221, 5.104], [-1.923, 5.552, 5.104], [0.0, 2.221, 5.104], [1.925, 5.537, 7.451], [-1.934, 5.54, 7.462], [-0.018, 2.22, 7.464], [3.849, 2.234, 7.47], [0.0, 6.657, 8.186], [-3.856, 6.659, 8.244], [1.904, 3.32, 8.255], [-1.922, 3.334, 8.323], [0.003, 6.654, 10.512], [-0.013, -0.005, 10.601], [1.891, 3.325, 10.618], [-1.909, 3.359, 10.73], [1.942, 1.078, 11.348], [5.742, 1.088, 11.4], [3.799, 4.447, 11.399], [0.031, 4.506, 11.503], [5.469, 0.593, 13.701], [2.33, 0.479, 13.895], [0.38, 5.102, 13.873], [3.087, 4.511, 13.942], [4.153, 2.234, 14.965], [-0.147, 0.319, 14.99], [-0.821, 3.08, 15.129], [0.829, 5.904, 16.673], [4.617, 3.859, 17.152], [0.945, 1.552, 17.184], [-0.439, 3.811, 18.082], [3.264, 6.05, 17.975], [3.553, 1.433, 17.879], [5.997, 1.602, 19.45], [2.05, 3.884, 19.556], [-1.69, 6.015, 19.515], [-0.477, 3.836, 21.025], [3.413, 6.085, 20.831], [3.413, 1.662, 20.663], [4.669, 3.907, 22.254], [0.812, 6.083, 22.212], [0.742, 1.618, 22.272], [-0.581, 3.912, 23.984], [3.345, 6.032, 23.691], [3.329, 1.705, 23.435]]}, "structure_relaxed_in_r2scan": {"lattice_angstrom": [[7.693, 0.0, 0.0], [-3.846, 6.662, 0.0], [-2.315, -1.678, 40.988]], "species": ["Sn", "Sn", "Sn", "Sn", "Au", "Au", "Au", "Sn", "Si", "Si", "Si", "Si", "Si", "Si", "Si", "Si", "Si", "Si", "Si", "Si", "Si", "Si", "Si", "Si", "Si", "Si", "Si", "Si", "Si", "Si", "Si", "Si", "Si", "Si", "Si", "Si", "Si", "Si", "Si", "Si", "Si", "Si", "Si", "Si", "Si", "Si", "Si", "Si", "Si", "Si", "Si", "Si", "Si", "Si", "Si", "Si", "Si", "Si", "Si", "Si", "Si", "Si", "Si", "Si", "Si", "Si", "Si", "Si", "Si", "Si", "Si", "Si", "Si", "Sn", "Au", "Sn", "Au", "Au", "Sn", "Sn", "Sn", "Sn", "Au", "Au", "Au", "Sn", "Sn", "Sn", "Au", "Au", "Au", "Sn", "Sn", "Sn", "Au", "Au", "Au"], "cartesian_positions_angstrom": [[0.395, 3.252, -16.298], [4.458, 1.187, -16.247], [4.261, 5.33, -16.02], [1.881, 0.85, -14.461], [1.993, 5.51, -14.067], [4.168, 2.09, -13.697], [0.055, 2.682, -13.722], [-2.024, 4.388, -13.629], [1.938, 5.545, -11.663], [0.005, 2.271, -11.356], [3.899, 2.255, -11.326], [-1.943, 5.536, -11.268], [3.783, 6.678, -10.687], [0.06, 6.642, -10.698], [1.946, 3.385, -10.664], [5.794, 3.326, -10.45], [3.838, 6.666, -8.296], [0.015, 6.648, -8.302], [1.944, 3.348, -8.285], [5.782, 3.327, -8.136], [1.93, 1.113, -7.506], [5.768, 1.088, -7.455], [3.842, 4.461, -7.456], [0.027, 4.448, -7.455], [1.923, 1.11, -5.104], [0.0, 4.442, -5.104], [5.77, 1.11, -5.104], [3.846, 4.442, -5.104], [3.846, 2.221, -4.318], [1.923, 5.552, -4.318], [0.0, 2.221, -4.318], [-1.923, 5.552, -4.318], [3.846, 2.221, -1.963], [1.923, 5.552, -1.963], [0.0, 2.221, -1.963], [-1.923, 5.552, -1.963], [-1.923, 3.331, -1.178], [-3.846, 6.662, -1.178], [1.923, 3.331, -1.178], [0.0, 6.662, -1.178], [-1.923, 3.331, 1.178], [-3.846, 6.662, 1.178], [1.923, 3.331, 1.178], [0.0, 6.662, 1.178], [0.0, 4.442, 1.963], [1.923, 1.11, 1.963], [3.846, 4.442, 1.963], [5.77, 1.11, 1.963], [0.0, 4.442, 4.318], [1.923, 1.11, 4.318], [3.846, 4.442, 4.318], [5.77, 1.11, 4.318], [1.923, 5.552, 5.104], [3.846, 2.221, 5.104], [-1.923, 5.552, 5.104], [0.0, 2.221, 5.104], [1.929, 5.54, 7.452], [-1.931, 5.542, 7.466], [-0.016, 2.227, 7.468], [3.856, 2.239, 7.473], [0.001, 6.664, 8.183], [-3.853, 6.667, 8.24], [1.908, 3.324, 8.251], [-1.918, 3.342, 8.326], [0.002, 6.656, 10.511], [-0.001, 0.008, 10.6], [1.898, 3.343, 10.613], [-1.887, 3.38, 10.738], [1.947, 1.102, 11.342], [5.748, 1.106, 11.358], [3.813, 4.458, 11.382], [0.051, 4.52, 11.507], [5.481, 0.612, 13.646], [2.313, 0.495, 13.881], [0.408, 5.134, 13.895], [3.133, 4.526, 13.916], [4.166, 2.219, 14.94], [-0.166, 0.356, 14.952], [-0.819, 3.129, 15.186], [0.791, 5.866, 16.712], [4.625, 3.874, 17.115], [0.964, 1.533, 17.152], [-0.428, 3.781, 18.126], [3.266, 6.048, 17.958], [3.549, 1.461, 17.907], [5.967, 1.57, 19.485], [2.073, 3.806, 19.548], [-1.745, 6.004, 19.487], [-0.509, 3.813, 21.004], [3.374, 6.064, 20.806], [3.403, 1.609, 20.719], [4.656, 3.882, 22.293], [0.805, 6.099, 22.237], [0.764, 1.609, 22.196], [-0.588, 3.823, 23.933], [3.331, 6.044, 23.651], [3.29, 1.709, 23.508]]}}], "notes_on_the_results": {"notes": ["at hole barriers under 0.25 eV the Fermi level is inside r²SCAN's own valence band, whose holes may hold the barrier up", "the search could add or remove atoms at the chemical potentials given, as if from a reservoir, and the interface energy includes what that gained; had the two crystals been their only source, with pure elements left over, the same cells would give 0.69 J/m², or less if those elements reacted in turn"]}, "run_times": ["structure search with the learned potential PET-MAD (97 atoms): 686 s on 16 vCPUs (AMD EPYC).", "r²SCAN relaxation in our DFT code (97 atoms): 55 s on 16 vCPUs (AMD EPYC).", "r²SCAN single point in our DFT code (97 atoms): 270 s on 16 vCPUs (Intel Xeon)."]}